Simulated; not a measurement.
{"series": "Crystals of Zr with 2 ligands bound by 1 Br, 1 ligand bound by 10 C", "what_changes": "the ligands, or the crystal's form", "about": "These values are gathered from the members' own records, and the series may have further members that aren't given here. A pair of members is compared in the methods that have both. The methods disagree on it if two put it in opposite orders, each by more than any stated margin, and it's otherwise too close to tell if one is within that margin. Signs are counted likewise. A percentage is null where the mean size is within the margin. Agreement between methods doesn't show that they're right.", "quantities": [{"quantity": "the static energy of sublimation, in kJ/mol", "methods_and_checks": ["Plane-wave PAW DFT in VASP 6.6.1, at 520 eV, without spin–orbit coupling. rev-vdW-DF2 relaxed the crystal, with its cell and in its starting symmetry unless a mode at Γ proved clearly unstable, and the free molecule. r²SCAN-D4, r²SCAN+rVV10 and, in all but the dearest crystals, PBE0-D4 are single points on those structures. The compound is taken to stay this crystal and to evaporate whole: melting, other crystal forms, the loss of a ligand and decomposition weren't calculated, so a value doesn't show that it can be sublimed. In a check against measurements, rev-vdW-DF2 met our marks for enthalpies and temperatures, but missed our mark for changes between like compounds. They're mostly halides, carbonyls, cyclopentadienyls and β-diketonates, with no amide or alkoxide. Some vibrations, single points and gases' shapes were redone after its first scores. On 69 measured crystals the enthalpy's mean error was 13% in rev-vdW-DF2, 13% in r²SCAN-D4, 19% in r²SCAN+rVV10 and 11% in PBE0-D4, with biases of +8%, +3%, +17% and +3%. Part of that is the measurements', as two of one compound differ by 13% on average, in the 39 that have several. In rev-vdW-DF2 the change between 92 like pairs was off by 14 kJ/mol (81% of its mean size), with the right sign in 40 of the 53 changes of 10 kJ/mol or more. On 29, the kelvins at which a measured pressure is reached were off by 8%, 12%, 8% and 12%, in that order of methods, and the pressures by a mean 1.0, 1.6, 1.0 and 1.7 powers of ten. For the 16 metal-organics, hypothetical packings included, log10 of the calculated pressure over the measured one averaged +1.2, +1.9, +0.1 and +2.4, and 9 M(acac)3's entropies of sublimation were 12 to 20% too high, which r²SCAN+rVV10's high enthalpies offset. Hypothetical packings were off by 24% in 25 enthalpies and 15% in 6 temperatures, in rev-vdW-DF2. The worst temperature, ZrBr4's, was off by -44%."], "members": [{"member": "Zr(C13H14)Br2 (C13H14 is CC(C)(c1ccc[cH-]1)c1ccc[cH-]1) in P2_1/m, COD 2207135", "rev-vdW-DF2": 126.7, "r²SCAN-D4": 107.0, "r²SCAN+rVV10": 127.6, "PBE0-D4": 112.2}, {"member": "Zr(C14H20OSi2)Br2 (C14H20OSi2 is C[Si](C)(O[Si](C)(C)[c-]1cccc1)[c-]1cccc1) in P2_1/c, COD 4103714", "rev-vdW-DF2": 142.8, "r²SCAN-D4": 122.5, "r²SCAN+rVV10": 144.2, "PBE0-D4": 127.1}], "agreement": {"margin": 2.0, "all methods": {"on_each_member's_sign": {"agree": 2, "disagree": 0}, "on_each_pair's_order": {"agree": 1, "disagree": 0}}, "r²SCAN-D4 against rev-vdW-DF2": {"on_each_member's_sign": {"agree": 2, "disagree": 0}, "on_each_pair's_order": {"agree": 1, "disagree": 0}, "mean_difference": -20.0, "mean_absolute_difference_as_percent_of_the_mean_size": 14.8, "mean_absolute_difference_in_changes_between_members_as_percent_of_their_mean_size": 3.7}, "r²SCAN+rVV10 against rev-vdW-DF2": {"on_each_member's_sign": {"agree": 2, "disagree": 0}, "on_each_pair's_order": {"agree": 1, "disagree": 0}, "mean_difference": 1.15, "mean_absolute_difference_as_percent_of_the_mean_size": 0.9, "mean_absolute_difference_in_changes_between_members_as_percent_of_their_mean_size": 3.1}, "PBE0-D4 against rev-vdW-DF2": {"on_each_member's_sign": {"agree": 2, "disagree": 0}, "on_each_pair's_order": {"agree": 1, "disagree": 0}, "mean_difference": -15.1, "mean_absolute_difference_as_percent_of_the_mean_size": 11.2, "mean_absolute_difference_in_changes_between_members_as_percent_of_their_mean_size": 7.5}}}]}